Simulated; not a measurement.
{"formula": "CaInGa", "space_group": "P6_3mc", "property": "plasma frequency and Fermi velocity", "method": {"name": "r²SCAN", "program": "The DFT code and BoltzTraP2 26.3.1", "known_error": "In our tests on 28 metals, its plasma frequencies missed the measured ones by 13% in the median and were mostly too high, most of all in the magnets Fe and FeSn, at 1.7 and 2.6 times the measured."}, "notes": ["BoltzTraP2 interpolated the bands from 308 irreducible k-points. The sums over the Fermi surface are at 300 K, without spin–orbit coupling. The plasma frequency is Drude's, unscreened. All electrons are taken to have one mean free path λ, which isn't calculated. Correlations that make electrons heavier are left out."], "structure": {"cell": {"a": 4.68, "c": 7.582}, "sites": [["Ca", "2a", 0, 0, 0], ["In", "2b", "1/3", "2/3", 0.216], ["Ga", "2b", "1/3", "2/3", 0.8133]], "relaxed_in": "r²SCAN", "starting_structure": "a calculated one from the Open Quantum Materials Database"}, "values": {"plasma_frequency_eV": 1.82, "rms_fermi_velocity_1e5_m_per_s": 5.58, "resistivity_times_mean_free_path_1e-16_ohm_m2": 87.3, "lowest_plasma_frequency_eV": 1.3, "highest_plasma_frequency_eV": 2.03, "resistivity_times_mean_free_path_along_best_axis_1e-16_ohm_m2": 71.1, "resistivity_times_mean_free_path_along_worst_axis_1e-16_ohm_m2": 161}, "ground_state": {"method": "r²SCAN", "program": "dft", "energy_above_hull_meV_per_atom": 18, "magnetic_order": "none"}, "notes_on_the_results": {"notes": ["The plasma frequency is 2.03 eV in the ab plane and 1.30 along c, with a root mean square of 1.82. On their own k-mesh, these sums have 0.097 states per eV and atom at the Fermi level.", "The resistivity times λ is 71.1 × 10⁻¹⁶ Ω m² in the ab plane and 161 along c, with a harmonic mean of 87.3."]}, "run_times": {"this_property": ["r²SCAN single point with band energies, 2 runs (6 atoms, 486 k-points): 15 s (bands at 56 k-points) and 15 s (bands at 120 k-points) on 4 vCPUs (AMD EPYC).", "r²SCAN single point with band energies, 3 runs (6 atoms, 486 k-points): from 10 s (bands at 308 k-points) to 14 s (bands at 320 k-points) on 16 vCPUs (AMD EPYC), summing to 36 s.", "BoltzTraP2, band interpolation and Boltzmann transport, 3 runs (6 atoms, 5 bands): from 4 s (56 irreducible k-points) to 6 s (308 irreducible k-points) on 4 vCPUs (AMD EPYC), summing to 16 s.", "Together these used 13 vCPU-minutes."]}}